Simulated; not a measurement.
{"film": "Ni2Si", "face": "δ-Ni₂Si(100)", "precursor": "Ni(tmeda)Cl2", "co_reactants": ["SiH3Cl"], "abbreviations": {"tmeda": "tetramethylethylenediamine, C6H16N2"}, "about": "A calculated cycle of thermal atomic layer deposition (ALD), in growth on one face of the film itself, so it says nothing of nucleation on another material. Its values are calculated, and use a measurement only where they say so. The precursor and the process may never have been tried, and volatility wasn't calculated. * marks an adsorbed species, (g) a gas and (s) a solid. Formulas show which atoms are joined, and no multiple bonds.", "caveat": "In rev-vdW-DF2's tests of this slab with Cl, CO and an adatom, a finer k-mesh than the energies' moved an energy of adsorption by up to 0.007 eV (0.5%), a wider cell (where the site was the same) by 0.009 eV (0.7%), and more held layers by 0.07 eV (5.0%), where the percentages are of those energies' mean size. The film is taken to be this form of the crystal, though it may grow in another, or be amorphous.", "series": ["Thermal ALD on δ-Ni₂Si(100) with SiH3Cl, in which the metal's precursor changes", "Thermal ALD on δ-Ni₂Si(100) from Ni(tmeda)Cl2, in which the co-reactant changes", "Thermal ALD from Ni(tmeda)Cl2 and SiH3Cl, in which the film or its face changes"], "conditions": "Ni(tmeda)Cl2 at 10 Pa for 2 s, then SiH3Cl at 100 Pa for 10 s, each followed by 5 s in vacuum.", "method": {"slab": "The slab was cut from the crystal at rev-vdW-DF2's lattice (a = 5.016, b = 3.715, c = 7.040 Å), and is 6.9 Å thick, with its lowest 44% of atoms held and Ni outermost. In rev-vdW-DF2 it had the lowest surface energy, by only 1 to 3%, of 57 endings of 9 low-index faces that aren't polar, each in its smallest cell, at chemical potentials midway between those of the film's equilibria with its two neighbouring solids.", "dft": "Plane-wave PAW DFT in our DFT code. Each adsorbed fragment and each step was calculated alone on a slab about 11 to 14 Å wide. Learned potentials proposed poses and paths, and rev-vdW-DF2 gave the structures and the adsorbates' harmonic vibrations. r²SCAN+rVV10, optB88-vdW and RPBE are single points on those. optB88-vdW is close kin to rev-vdW-DF2, so their agreement shows little. RPBE has no dispersion, and can leave a molecule unbound on those structures, which acts as a false barrier to its landing, so its kinetics means little for bulky precursors.", "network": "The steps were listed by rule: the loss of each ligand, the scissions of small fragments, chosen transfers of H and of ligands, and the ways to volatile products. A step outside that list may be faster. A metal complex or silane that any of our cycles doses is taken only in the pose in which it lands, even where a step makes it on the face. Some have a form that is lower by 0.2 to about 2 eV, so such a step can be far too slow. A larger ligand breaks down only by the one or two routes that a rough search with the learned potential PET-MAD found easiest, and takes H in one order. That choice matters: for one Ru precursor, adding other cycles' carbon fragments cut the growth 7 to 600 times, and the precursor's own deposition thousands of times.", "rates": "Harmonic transition-state theory, on the adsorbates' own modes less a saddle's lowest, with those under 50 cm⁻¹ raised to that, and ideal gases with their full entropy. There's no tunnelling, and equivalent paths count once. Diffusion and a molecule's landing in its adsorbed state are assumed to have no barrier. An atom joins or leaves a solid, with no barrier, as a bare adatom. On a flat face a lone one usually lies well above the solid, so the last ligand may leave more easily at a real step or island. A metal atom can also do so with one of the face's O, as at a kink, and in a further run with one halogen. Either can give etching, which may or may not be real. Where DFT's layers of a compound film's own elements, or of Al or Zn, gather into islands, atoms also pass straight between those and the solids, which can speed etching as well as growth, though a step's values are a lone adatom's. Other atoms first have to leave theirs.", "simulation": "Our own mean-field rate equations, with 15 sites a nm² and nothing fitted to measurements, ran from the clean face for up to 100 cycles. Residues can go on building up for thousands, so even a growth that isn't marked as still changing may later fall, or stop. By-products never return, one with a metal, Si or B but no C or H leaves no faster than its vapour pressure in that functional allows (where it isn't also a reactant, and the calculated solids and 100 Pa of O2 can make it up; RPBE's is often many powers of ten above the others', and can give false etching), and the face keeps its structure. In a cycle, residues stay on top and block the face, and a solid that their chemical potentials favour is only noted. The precursor was also run by itself, on the steps that all its cycles on this face share, and once more with its metal's carbides, nitrides, oxides and phosphides free to grow and one atomic layer of the film within reach. Any carbon of its own can also become graphite, with no barrier, in a third such run, and in no other. In those three its own O, and its N except on a nitride, are crowded as its other fragments are. No other solid has a surface of its own, so the model can miss the growth of an oxide that ends a real window. The cycles ended sooner only where they repeated exactly, or were very slow to integrate. Any others are marked as still changing if their deposit varied by over 5% plus 0.005 atoms a nm² in the last 30, unless they swing. A swing's mean can depend on the time steps. The metal and each calculated compound of the film's two elements can grow, with no barrier to nucleation or to mixing, though a bare metal atom reaches a compound only through its pure solid, and one atomic layer of the earlier film can react in each cycle, or in the whole of a reactant's run by itself. Many windows rest on that depth. Si or B that nothing takes up stays adsorbed, so its dose limits itself by assumption. Bare foreign adatoms that are under 1e-20 a site name no solid, unless the face also holds islands of them, or bare carbon chains.", "crowding": "A fragment's binding weakens as in DFT's layers of it, or of one with the same two or more atoms other than H, and steeply beyond the densest, which a small cell can make too sharp for a large ligand. Any other, and NH3, is raised by the layer's spreading pressure times its van der Waals footprint, and if it's volatile by at most its binding. Any attraction in DFT's layers is left out, unless single atoms gather into islands. A gas with a calculated vapour pressure counts as volatile above 1e-4 Pa, a sharp switch that can itself start or stop the growth. Only this cycle's own layers lend their curves, so another cycle on this face may crowd the same fragment differently. A molecule that may lie on top of the layer takes almost no room, so one that evaporates slowly can pile up past a layer. A metal complex's saddle is raised as its reactants are, and any other by the mean of its two sides. There are no hydrogen bonds between unlike species, so NH3 and H2O are hindered too much. In 5678 of our rev-vdW-DF2 calculations of a fragment or a saddle in a layer of another, made after this rule was chosen, the mean rise was 0.52 eV, and 0.80 eV by this rule, whose mean error was 0.50 eV (77% of the rises' mean size). 40% of those layers were of O, CO, Cl or F, and 75% on pure metals. A full layer can jam, since a step's products need their whole size in it, which can give a false lack of growth. Growth can be very sensitive to those sizes: making one residue 7% smaller cut one cycle's a hundredfold, and giving fragments that differ only in H their own sizes, in place of one, moved some onsets by over 200 K, in several functionals alike. The model also assumes that H crowds only H, that bare metal atoms crowd only each other, that a co-reactant's own O, N, halogen, Si, B, Al or Zn species crowd only each other (but for O beside a halide or oxide precursor), and that all the rest crowd each other. In DFT's layers those groups do crowd each other. The assumption stands in for a real layer's defects and for reactions on top of it, so the groups' amounts can add up to more than a real face holds. One further run has a single group. Where a layer was calculated in two cells, and its lone fragment binds more strongly in the wider one than in the narrower, that gain is left out, as is any smaller repulsion."}, "checks_against_measurements": ["This model missed our pass mark against published processes (70% of each outcome right, and temperatures within 50 K, better than guessing their median and 75% in order). So did an earlier version, whose cases guided its changes. It ran at its own doses, on flat faces, and is fitted to no case, but wasn't built blind to any. Growth counted, self-limited or not, at any temperature that the paper tried, unless one foreign solid stayed favoured. The figures are rev-vdW-DF2's. Its new cases are too few for a pass. Of 6 processes that grew the metal, it grew it in 3, but all of those are just old cases with one more dose. In 6 that grew an oxide or a nitride, it grew no metal, but nothing else either. For 7 precursors, its temperatures of decomposition were a mean 219 K from the published ones (42% of the absolute temperature; +162 K with its sign), or 120 K (23%; +40 K) if their carbon can become graphite, against 85 K for guessing their median. Many of the published ones are only upper bounds, and one is disputed. On the old cases, which are no test of the changes, it grew the metal in 19 of the 24 that did (RPBE in 4, and rev-vdW-DF2 in 2 if every adsorbate crowds every other), and wrongly in 3 of the 11 that didn't. It was off by 78 K (16%; +58 K) in 18 lowest reported temperatures of growth, against 47 K for guessing, and by 267 K (50%; +255 K) in 8 of decomposition, or 126 K (24%; +37 K) with graphite, against 86 K. Temperatures outside 50 to 650 °C count as those ends, and without graphite 9 of the 15 precursors didn't decompose below 650 °C. Most of the processes that grew the metal burn the ligands of Ru, Rh or Ir, and none confirms the model's growth from a chloride, or of a silicide or an aluminide.", "Against the tabulated enthalpies of 26 whole reactions of 12 precursors (halides, carbonyls and RuO₄), for each molecule of precursor, the mean absolute error was 1.57 eV (47% of the mean size) in rev-vdW-DF2, 1.59 (47%) in r²SCAN+rVV10, 1.94 (57%) in optB88-vdW and 1.76 (52%) in RPBE. Every one was too far uphill in every method, so the methods' spread doesn't show this error. VASP repeated three of them in all but RPBE, and was a further 0.05 to 0.36 eV uphill (2% to 13% of the error). In rev-vdW-DF2, 93 differences between them of over 0.3 eV (5.1 on average) were 15% off, and 95% had the right sign. So rev-vdW-DF2 missed our pass mark (0.5 eV and 15%). For 3 that burn two precursors' ligands, the mean absolute error was 5.53 eV (8.9% of the mean size) in rev-vdW-DF2, 4.46 (7.1%) in r²SCAN+rVV10, 5.67 (9.1%) in optB88-vdW and 4.88 (7.8%) in RPBE. So rev-vdW-DF2 missed our pass mark (the same).", "Against 15 barriers of small molecules on Ru, Rh, Ir and NiAl, derived from measurements (three are those of functionals that match molecular beams, one of them RPBE), the mean absolute error was 0.41 eV (46% of the mean size) in rev-vdW-DF2, 0.50 (55%) in r²SCAN+rVV10, 0.35 (39%) in optB88-vdW and 0.16 (18%) in RPBE. On average rev-vdW-DF2 put the 7 from the gas 0.56 eV (77%) too low, the 5 splittings on the surface 0.29 eV (31%) too low and the 3 recombinations 0.28 eV (22%) too high. In rev-vdW-DF2, 29 differences between them of over 0.2 eV (0.87 on average) were 58% off, and 86% had the right sign. So rev-vdW-DF2 missed our pass mark (0.2 eV and 25%, with differences under 50% off and 85% right in sign). RPBE met it. Trends between faces are barely tested. No measured case had a halogen, a precursor or a large ligand, or was on Mo or a silicide.", "Against 9 binding energies of H, O and small molecules on Ru, Rh and Ir, derived from measurements, the mean absolute error was 0.33 eV (29% of the mean size) in rev-vdW-DF2, 0.49 (43%) in r²SCAN+rVV10, 0.33 (29%) in optB88-vdW and 0.29 (25%) in RPBE. In rev-vdW-DF2, all of them were too strong. RPBE's error is mostly that of NH₃ and two alkanes, which it binds too weakly or not at all. In rev-vdW-DF2, 7 differences between them of over 0.2 eV (0.61 on average) were 25% off, and 100% had the right sign. So rev-vdW-DF2 missed our pass mark (0.2 eV and 25%, with differences under 50% off and 85% right in sign). Trends between faces are barely tested. No measured case had a halogen, a precursor or a large ligand, or was on Mo or a compound."], "this_network": {"fragments": 87, "steps": {"with a saddle": 126, "with an estimated top": 2, "dropped, since a fragment of theirs falls apart by itself": 1}, "layers": 18}, "how_steps_are_given": "Each functional's list is the reaction energy and the barrier (electronic, in eV), and log10 of the rate constant per second at 200, 300 and 400 °C. All are for the bare face, and count from reactants that lie apart, so crowding changes them. A rate is the constant times each reactant's coverage, and a landing's is for one site at its dose's pressure. The bonds and the prefactor are rev-vdW-DF2's, and the prefactor goes with the electronic barrier at 300 °C. The lists of fastest steps rank only scissions, chosen transfers and desorption, and not additions or most other reverse steps, which may be faster.", "cycle": {"simulation": "rev-vdW-DF2's at 125 °C", "outcome": "self-limited growth, off the film's composition; a dose converts or removes nearly all of the main solid within reach, so the amounts may depend on that assumed depth", "its last cycle's balance for each Ni atom, to two figures, without traces but with side reactions, which an endless supply of gas can make huge": "Ni(tmeda)Cl2(g) + 5.3 SiH3Cl(g) → NiSi2(s) + tmeda(g) + 0.26 SiCl4(g) + 0.15 SiHCl3(g) + 2.9 SiCl2(g) + 7.9 H2(g)", "doubt": "For its gases to leave at 125 °C, the model's crowding has to weaken their binding: SiCl2's by at least 1.2 eV. On a real face they may stay, or react in another way.", "route": "One closed route along that cycle's net flows, for one unit of NiSi2. Others run beside it, so its net reaction needn't be the balance.", "net": {"reaction": "Ni(tmeda)Cl2(g) + 6 SiH3Cl(g) → NiSi2(s) + tmeda(g) + 4 SiCl2(g) + 9 H2(g)", "electronic energy, and free energy at 200, 300 and 400 °C with each gas at 1 bar, in eV": {"rev-vdW-DF2": [2.95, -1.86, -2.74, -3.63], "r²SCAN+rVV10": [5.06, 0.25, -0.63, -1.52], "optB88-vdW": [3.43, -1.38, -2.26, -3.15], "RPBE": [3.13, -1.69, -2.57, -3.46]}, "agreement": "The functionals agree on the sign at 300 °C, where they differ by up to 2.11 eV, or 103% of its mean size.", "by_other_methods": {"about": "Enthalpy at 298 K, partly from measurement. The gases and the solid's free atoms are in each method, in Gaussians, with rev-vdW-DF2's vibrations. The atoms condense by their elements' measured enthalpies of sublimation (CRC Handbook, 2000), and a compound forms from its elements in rev-vdW-DF2. It has no spin–orbit coupling, whose lowering of a heavy atom would put deposition further downhill. No rate or simulation uses it. Against the tabulated enthalpies of 12 reductions of gaseous halides and oxides by H₂, the mean absolute error was 0.46 eV (20% of the mean size) in ωB97M-V, 0.55 (23%) in ωB97M(2) and 0.35 (15%) in CCSD(T). So ωB97M-V missed our pass mark (0.5 eV and 15%). On the 26 reactions by which the slabs' methods were checked, the mean absolute error was 0.72 eV (21% of the mean size) in ωB97M-V, 0.85 (25%) in ωB97M(2) and 0.32 (9.4%) in CCSD(T). On the 3 that burn ligands, the mean absolute error was 1.68 eV (2.7% of the mean size) in ωB97M-V, 1.68 (2.7%) in ωB97M(2) and 0.32 (2.1%) in CCSD(T) (on the 1 that gave a value). No scored case had Rh or Ir. The double hybrid ωB97M(2) can break down on Ni and Co complexes: it gives 4.0 eV for Ni(CO)4 → Ni + 4 CO, over twice CCSD(T)'s 1.9. No scored case had Co.", "enthalpy_at_25_°C_eV": {"CCSD(T)": 4.25, "ωB97M-V": 3.8, "ωB97M(2)": 4.36}}}, "doses": [{"dose": "Ni(tmeda)Cl2", "sum": "Ni(tmeda)Cl2(g) + 3/2 Si* → 1/2 Ni2Si(s) + tmeda(g) + SiCl2(g)", "steps": [{"step": "Ni(tmeda)Cl2(g) → Ni(tmeda)Cl2*", "rev-vdW-DF2": [-2.59, 0.0, 3.7, 3.7, 3.6], "r²SCAN+rVV10": [-2.32, 0.0, 3.7, 3.7, 3.6], "optB88-vdW": [-2.69, 0.0, 3.7, 3.7, 3.6], "RPBE": [-0.89, 0.0, 3.7, 3.7, 3.6]}, {"step": "Ni(tmeda)Cl2* → NiCl2* + tmeda*", "note": "Its top isn't a converged saddle, but is held where a learned potential's was.", "rev-vdW-DF2": [-1.69, 11.0, 11.4, 11.7], "r²SCAN+rVV10": [-1.7, 0.0, 13.0, 13.1, 13.1], "optB88-vdW": [-1.54, 0.2, 11.4, 11.7, 11.9], "RPBE": [-1.35, 0.24, 11.0, 11.4, 11.6], "log10_prefactor": 13.4}, {"step": "tmeda* → tmeda(g)", "rev-vdW-DF2": [2.47, 2.47, -5.6, -1.3, 1.7], "r²SCAN+rVV10": [2.81, 2.81, -9.2, -4.2, -0.8], "optB88-vdW": [2.56, 2.56, -6.5, -2.0, 1.1], "RPBE": [0.77, 0.77, 12.6, 13.1, 13.1], "log10_prefactor": 20.5}, {"step": "NiCl2* → NiCl* + Cl*", "rev-vdW-DF2": [-0.18, 0.22, 10.5, 10.9, 11.2], "r²SCAN+rVV10": [-0.25, 0.22, 10.4, 10.8, 11.1], "optB88-vdW": [-0.13, 0.24, 10.2, 10.7, 11.0], "RPBE": [-0.12, 0.22, 10.4, 10.8, 11.1], "bonds_at_the_saddle": "Ni–Cl 2.87 Å", "log10_prefactor": 12.8}, {"step": "NiCl* → Ni* + Cl*", "rev-vdW-DF2": [0.12, 0.25, 9.9, 10.3, 10.7], "r²SCAN+rVV10": [0.35, 8.9, 9.5, 10.0], "optB88-vdW": [0.05, 0.2, 10.4, 10.8, 11.1], "RPBE": [0.07, 0.21, 10.3, 10.7, 11.0], "bonds_at_the_saddle": "Ni–Cl 3.02 Å", "log10_prefactor": 12.6}, {"step": "Ni* → Ni(s)", "reaction_energy_eV": {"rev-vdW-DF2": -0.06, "r²SCAN+rVV10": -0.2, "optB88-vdW": -0.02, "RPBE": 0.08}}, {"step": "1/2 Ni(s) + Si* → 1/2 NiSi2(s)", "times": "2", "reaction_energy_eV": {"rev-vdW-DF2": -0.05, "r²SCAN+rVV10": -0.16, "optB88-vdW": -0.03, "RPBE": 0.04}}, {"step": "NiSi2(s) → NiSi(s) + Si*", "reaction_energy_eV": {"rev-vdW-DF2": -0.44, "r²SCAN+rVV10": -0.28, "optB88-vdW": -0.45, "RPBE": -0.49}}, {"step": "2 NiSi(s) → Ni2Si(s) + Si*", "times": "1/2", "reaction_energy_eV": {"rev-vdW-DF2": -0.07, "r²SCAN+rVV10": -0.05, "optB88-vdW": -0.05, "RPBE": -0.2}}, {"step": "Cl* + Si* → SiCl*", "rev-vdW-DF2": [0.21, 0.54, 7.1, 8.1, 8.8], "r²SCAN+rVV10": [0.26, 0.58, 6.7, 7.8, 8.5], "optB88-vdW": [0.17, 0.53, 7.2, 8.2, 8.9], "RPBE": [-0.03, 0.49, 7.6, 8.5, 9.2], "bonds_at_the_saddle": "Si–Cl 2.28 Å", "log10_prefactor": 12.8}, {"step": "SiCl* + Cl* → SiCl2*", "rev-vdW-DF2": [0.13, 0.24, 9.9, 10.3, 10.6], "r²SCAN+rVV10": [0.01, 0.18, 10.5, 10.8, 11.1], "optB88-vdW": [0.16, 0.25, 9.8, 10.2, 10.5], "RPBE": [0.35, 0.44, 7.7, 8.5, 9.1], "bonds_at_the_saddle": "Si–Cl 2.75 Å", "log10_prefactor": 12.4}, {"step": "SiCl2* → SiCl2(g)", "rev-vdW-DF2": [2.7, 2.7, -10.8, -5.9, -2.6], "r²SCAN+rVV10": [3.21, 3.21, -16.2, -10.5, -6.4], "optB88-vdW": [2.56, 2.56, -9.3, -4.7, -1.5], "RPBE": [1.88, 1.88, -2.0, 1.3, 3.6], "log10_prefactor": 17.8}]}, {"dose": "SiH3Cl", "sum": "1/2 Ni2Si(s) + 6 SiH3Cl(g) → NiSi2(s) + 3 SiCl2(g) + 9 H2(g) + 3/2 Si*", "steps": [{"step": "SiH3Cl(g) → SiH3Cl*", "times": "6", "rev-vdW-DF2": [-1.84, 0.0, 5.0, 5.0, 4.9], "r²SCAN+rVV10": [-2.12, 0.0, 5.0, 5.0, 4.9], "optB88-vdW": [-1.7, 0.0, 5.0, 5.0, 4.9], "RPBE": [-1.07, 0.0, 5.0, 5.0, 4.9]}, {"step": "SiH3Cl* → SiH2Cl* + H*", "times": "6", "rev-vdW-DF2": [-0.38, 0.04, 12.9, 13.0, 13.0], "r²SCAN+rVV10": [-0.49, 0.04, 12.9, 13.0, 13.0], "optB88-vdW": [-0.24, 0.05, 12.8, 12.9, 12.9], "RPBE": [-0.37, 0.05, 12.8, 12.9, 12.9], "bonds_at_the_saddle": "Si–H 2.10 Å", "log10_prefactor": 13.3}, {"step": "SiH2Cl* → SiHCl* + H*", "times": "6", "rev-vdW-DF2": [0.29, 0.3, 10.7, 11.2, 11.6], "r²SCAN+rVV10": [0.35, 0.35, 10.1, 10.8, 11.3], "optB88-vdW": [0.3, 0.33, 10.4, 10.9, 11.3], "RPBE": [0.25, 0.28, 10.9, 11.4, 11.7], "bonds_at_the_saddle": "Si–H 2.27 Å", "log10_prefactor": 13.9}, {"step": "SiHCl* → SiCl* + H*", "times": "6", "rev-vdW-DF2": [0.13, 0.24, 11.1, 11.5, 11.8], "r²SCAN+rVV10": [0.31, 0.31, 10.4, 11.0, 11.4], "optB88-vdW": [0.12, 0.28, 10.7, 11.2, 11.5], "RPBE": [-0.11, 0.21, 11.4, 11.8, 12.0], "bonds_at_the_saddle": "Si–H 2.22 Å", "log10_prefactor": 13.6}, {"step": "SiCl* → Cl* + Si*", "times": "3", "rev-vdW-DF2": [-0.21, 0.32, 8.9, 9.5, 9.9], "r²SCAN+rVV10": [-0.26, 0.32, 9.0, 9.6, 10.0], "optB88-vdW": [-0.17, 0.35, 8.6, 9.2, 9.7], "RPBE": [0.03, 0.52, 6.8, 7.8, 8.4], "bonds_at_the_saddle": "Si–Cl 2.28 Å", "log10_prefactor": 12.3}, {"step": "SiCl* + Cl* → SiCl2*", "times": "3", "values": "as above"}, {"step": "SiCl2* → SiCl2(g)", "times": "3", "values": "as above"}, {"step": "Ni2Si(s) + Si* → 2 NiSi(s)", "times": "1/2", "reaction_energy_eV": {"rev-vdW-DF2": 0.07, "r²SCAN+rVV10": 0.05, "optB88-vdW": 0.05, "RPBE": 0.2}}, {"step": "NiSi(s) + Si* → NiSi2(s)", "reaction_energy_eV": {"rev-vdW-DF2": 0.44, "r²SCAN+rVV10": 0.28, "optB88-vdW": 0.45, "RPBE": 0.49}}, {"step": "2 H* → H2*", "times": "9", "rev-vdW-DF2": [-0.04, 0.4, 9.3, 10.1, 10.7], "r²SCAN+rVV10": [-0.05, 0.37, 9.7, 10.4, 10.9], "optB88-vdW": [-0.09, 0.4, 9.4, 10.2, 10.7], "RPBE": [-0.01, 0.47, 8.7, 9.6, 10.2], "bonds_at_the_saddle": "H–H 1.59 Å", "log10_prefactor": 13.7}, {"step": "H2* → H2(g)", "times": "9", "rev-vdW-DF2": [0.58, 0.58, 9.0, 9.9, 10.6], "r²SCAN+rVV10": [0.73, 0.73, 7.4, 8.6, 9.5], "optB88-vdW": [0.52, 0.52, 9.7, 10.5, 11.1], "RPBE": [0.37, 0.37, 11.2, 11.7, 12.1], "log10_prefactor": 15.0}]}]}, "competing_reactions": {"fastest_steps_of_each_reactant_and_ligand": {"Ni(tmeda)Cl2*": [{"step": "Ni(tmeda)Cl2* → NiCl2* + tmeda*", "values": "as above"}, {"step": "Ni(tmeda)Cl2* → Ni(tmeda)Cl* + Cl*", "rev-vdW-DF2": [-1.38, 0.33, 10.1, 10.7, 11.2], "r²SCAN+rVV10": [-1.44, 0.03, 13.0, 13.1, 13.1], "optB88-vdW": [-1.18, 0.28, 10.6, 11.2, 11.5], "RPBE": [-0.93, 0.26, 10.9, 11.3, 11.7], "bonds_at_the_saddle": "Ni–Cl 3.02 Å", "log10_prefactor": 13.6}, {"step": "Ni(tmeda)Cl2* → Ni(CH3N(CH3)CH2CHN(CH3)CH3)Cl2* + H*", "rev-vdW-DF2": [-0.89, 0.75, 8.5, 9.6, 10.4], "r²SCAN+rVV10": [-0.89, 0.9, 6.9, 8.2, 9.2], "optB88-vdW": [-0.69, 0.86, 7.2, 8.5, 9.5], "RPBE": [-0.22, 1.0, 5.7, 7.3, 8.4], "bonds_at_the_saddle": "C–H 1.89 Å", "log10_prefactor": 16.1}, {"step": "Ni(tmeda)Cl2* → Ni(tmeda)Cl2(g)", "rev-vdW-DF2": [2.59, 2.59, -9.0, -4.4, -1.2], "r²SCAN+rVV10": [2.32, 2.32, -6.1, -2.0, 0.9], "optB88-vdW": [2.69, 2.69, -10.1, -5.3, -1.9], "RPBE": [0.89, 0.89, 9.1, 10.6, 11.6], "log10_prefactor": 18.4}], "SiH3Cl*": [{"step": "SiH3Cl* → SiH2Cl* + H*", "values": "as above"}, {"step": "SiH3Cl* → SiH3* + Cl*", "rev-vdW-DF2": [-0.56, 0.6, 6.5, 7.6, 8.4], "r²SCAN+rVV10": [-0.7, 0.62, 6.4, 7.5, 8.3], "optB88-vdW": [-0.46, 0.64, 6.1, 7.3, 8.1], "RPBE": [-0.43, 0.66, 5.9, 7.1, 7.9], "bonds_at_the_saddle": "Si–Cl 3.14 Å", "log10_prefactor": 12.9}, {"step": "SiH3Cl* → SiH3Cl(g)", "rev-vdW-DF2": [1.84, 1.84, -2.5, 0.9, 3.2], "r²SCAN+rVV10": [2.12, 2.12, -5.4, -1.6, 1.1], "optB88-vdW": [1.7, 1.7, -1.0, 2.1, 4.2], "RPBE": [1.07, 1.07, 5.8, 7.7, 9.0], "log10_prefactor": 17.0}], "tmeda*": [{"step": "tmeda* → CH3N(CH3)CH2CHN(CH3)CH3* + H*", "rev-vdW-DF2": [0.39, 1.18, 2.7, 4.7, 6.0], "r²SCAN+rVV10": [0.36, 1.16, 3.0, 4.8, 6.2], "optB88-vdW": [0.49, 1.34, 1.1, 3.3, 4.9], "RPBE": [0.48, 1.32, 1.3, 3.5, 5.0], "bonds_at_the_saddle": "C–H 1.54 Å", "log10_prefactor": 15.1}, {"step": "tmeda* → tmeda(g)", "values": "as above"}]}, "the_precursor_alone": {"about": "One dose and purge of the precursor on the clean face at 400 °C, in rev-vdW-DF2's simulation.", "gases_given_off_less_taken_up_per_nm2": {"Ni(tmeda)Cl2(g)": -15, "tmeda(g)": 12, "H2(g)": 5.1, "SiCl4(g)": 5.0, "HCl(g)": 2.4, "HCN(g)": 1.5, "CH3N(CH3)CHCHN(CH3)CH3(g)": 1.4}, "left_on_each_nm2": {"Ni*": 3.8, "NiCl2*": 2.8, "C2*": 1.2, "Cl*": 0.53, "NiCl*": 0.11}, "one_of_its_routes": "Ni(tmeda)Cl2(g) → NiCl2* + tmeda(g)", "steps": [{"step": "Ni(tmeda)Cl2(g) → Ni(tmeda)Cl2*", "values": "as above"}, {"step": "Ni(tmeda)Cl2* → NiCl2* + tmeda*", "values": "as above"}, {"step": "tmeda* → tmeda(g)", "values": "as above"}]}, "by_thermodynamics": {"about": "Each reactant's most favourable overall reaction by itself or with the film, whatever its rate, among the calculated solids and this network's gases, by rev-vdW-DF2's free energy at 300 °C.", "Ni(tmeda)Cl2": {"reaction": "74/7 Ni2Si(s) + Ni(tmeda)Cl2(g) → 5/7 Ni31Si12(s) + 1/2 Si3N4(s) + 2 C(s) + 1/2 SiCl4(g) + 4 CH4(g)", "electronic energy, and free energy at 200, 300 and 400 °C with each gas at 1 bar, in eV": {"rev-vdW-DF2": [-4.79, -7.53, -8.01, -8.48], "r²SCAN+rVV10": [-4.49, -7.23, -7.71, -8.18], "optB88-vdW": [-5.32, -8.06, -8.54, -9.01], "RPBE": [-4.91, -7.65, -8.13, -8.6]}, "agreement": "The functionals agree on the sign at 300 °C, where they differ by up to 0.83 eV, or 10% of its mean size."}, "SiH3Cl": {"reaction": "3/4 Ni2Si(s) + SiH3Cl(g) → 3/2 NiSi(s) + 1/4 SiCl4(g) + 3/2 H2(g)", "electronic energy, and free energy at 200, 300 and 400 °C with each gas at 1 bar, in eV": {"rev-vdW-DF2": [-0.48, -0.79, -0.85, -0.9], "r²SCAN+rVV10": [-0.42, -0.73, -0.79, -0.85], "optB88-vdW": [-0.39, -0.7, -0.75, -0.81], "RPBE": [-0.24, -0.56, -0.61, -0.67]}, "agreement": "The functionals agree on the sign at 300 °C, where they differ by up to 0.24 eV, or 32% of its mean size."}}, "decomposition_in_the_gas": {"method": "Single points in Gaussian bases in our DFT code, on PBE0-D3(BJ) structures, for the single steps that a search with the learned potential OrbMol-v2 found likeliest. Saddles have transition-state theory's rates, and bonds that break without one a ceiling, from rejoining at every collision. The rates are for 10 Pa of the vapour in 100 Pa of N2, and are forward ones alone, so less is lost where the products rejoin. Surfaces, chains and routes of several steps aren't counted, and can be far faster. Against 5 measured rates of silanes' and aluminium alkyls' eliminations at high pressure, the rates were off by a mean factor of 18.1 in ωB97M-V, 19.8 in PBE0-D3(BJ) and 86.0 in r²SCAN-D4. As free-energy barriers, in ωB97M-V, 8 differences between them of over 0.2 eV (0.68 on average) were 29% off, and 100% had the right sign. So ωB97M-V missed our pass mark (tenfold, with differences under 50% off and 85% right in sign). No transition metal's rate was checked, nor the slowing at low pressure. These rates aren't in the simulation.", "Ni(tmeda)Cl2": {"fastest_at_400_°C": "Ni(tmeda)Cl2 → NiCl2 + tmeda", "doubts": ["Some of these results are doubtful; see the notes after them."], "log10 of a ceiling on the calculated channels' forward rate per second at 200, 300 and 400 °C": {"ωB97M-V": [-6.5, -2.2, 0.9], "PBE0-D3(BJ)": [-5.7, -1.5, 1.4], "r²SCAN-D4": [-5.7, -1.4, 1.5], "ωB97M(2)": [-7.6, -3.0, 0.1], "CCSD(T)": [-9.4, -4.5, -1.1]}, "notes_on_the_results": {"doubts": ["ωB97M-V's energy of Ni(tmeda)Cl2 → NiCl2 + tmeda is 26 kJ/mol below CCSD(T)'s 269 (both electronic), so the main value is unsure."]}}, "SiH3Cl": {"fastest_at_400_°C": "SiH3Cl → SiHCl + H2", "log10 of the calculated channels' forward rate per second at 200, 300 and 400 °C": {"ωB97M-V": [-16.1, -11.2, -7.7], "PBE0-D3(BJ)": [-14.9, -10.2, -6.9], "r²SCAN-D4": [-14.4, -9.8, -6.6], "ωB97M(2)": [-17.2, -12.1, -8.5], "CCSD(T)": [-16.5, -11.5, -8.0]}}}}, "simulated_growth": {"about": "Simulated every 25 °C. Growth is the metal's atoms a nm² in the last cycle, and counts from 0.15. It's unlimited, as in chemical vapour deposition, if it's over 30 or if a dose of the precursor by itself still deposits over a quarter as much after 200 to 1,900 s of it, on the shared steps, which lack any traps or routes that this cycle's add. That deposit may then still be changing, by tenfold or more. What one reactant deposits otherwise is named at about that share, and etching is a net loss of the metal. Such rates assume an endless supply of gas. Self-limited growth needn't be saturated, since the cycle may clear the residues that stop a reactant by itself. A window is where growth is self-limited, the metal's share of the deposit is within 9 at.% of the film's, the precursor doesn't go on depositing with its residues, and no foreign solid is named. One is named only if it's favoured at the end of every dose (in unlimited growth, of the precursor's), among the elements and the incomplete set of compounds, nearly all binary, that were calculated. The face also has to hold over one atom a nm² of each of its foreign elements, even if only in whole ligands, so a solid may be favoured within a window too. Of several, the one that gains most for each of its atoms is named, though another may be more stable. Where the cycles swing, and no solid passes that test in all of them, one that passes it in over half of them is named. All four functionals put every checked deposition from a halide, a carbonyl or RuO4 too far uphill, by about half of its enthalpy's mean size, so a lack of growth, or etching, may be false even where they agree.", "doubt": "Any metal from the precursor by itself grows at this compound face's rates, though it would soon cover the face, so such growth may be false. The precursor's carbon has no sink in the model's main runs, so any that stays shuts the face, and limits the growth by assumption. A lack of deposition by the precursor alone, or a window's upper end, is therefore no sign that it's stable. In the other limit, if its carbon can also become graphite with no barrier, which may be too easy, the precursor alone first goes on depositing at 350 °C in rev-vdW-DF2. Only bare C atoms and chains become graphite, so any other fragments can jam the face, and delay that by over 100 K. NiCl2 leaves as fast as its vapour pressure in the model allows at 350 to 375 °C in r²SCAN+rVV10. That rate is an upper bound, and the pressure can be several powers of ten off, so any etching, onset or end of growth there is unsure. Each functional takes free Ni(tmeda)Cl2 at its own lowest spin, with 0 unpaired electrons in rev-vdW-DF2, but 2 in r²SCAN+rVV10 and 2 in RPBE. On the face they all began from rev-vdW-DF2's spin, so one that favours another may bind it too weakly, by up to several tenths of an eV. In rev-vdW-DF2 at 50 to 400 °C a dose converts or removes nearly all of the main solid in the one layer within reach, so with a deeper reach it might go on. Near or below the simulated amounts of Si*, DFT's layers rebuild the face or react, so their saturation is unsure, and a real face may go on reacting. Whether rev-vdW-DF2 has a window rests on which adsorbates are assumed to crowd each other.", "rev-vdW-DF2": {"outcomes": {"50 to 175 °C": "self-limited growth, off the film's composition; a dose converts or removes nearly all of the main solid within reach, so the amounts may depend on that assumed depth", "200 to 275 °C": "unlimited growth, off the film's composition; a dose converts or removes nearly all of the main solid within reach, so the amounts may depend on that assumed depth", "300 to 625 °C": "unlimited growth, off the film's composition, with solid C favoured; a dose converts or removes nearly all of the main solid within reach, so the amounts may depend on that assumed depth", "650 °C": "unlimited growth, off the film's composition, with solid C favoured"}, "°C": [100, 150, 200, 250, 300, 350, 400], "Ni in a cycle": [24, 27, 31, 32, 35, 50, 53], "Si in a cycle": [48, 53, 62, 65, 69, 100, 110], "Ni from the precursor alone, with no sink for its carbon": [0, 0, 0.014, 0.013, 0.073, 0.71], "Ni from the precursor alone, if its residues can form solids, and its carbon graphite, with no barrier": [0, 0, 0.014, 0.012, 0.074, 0.73], "C left in broken ligands by its first dose": [0.017, 0, 0.73]}, "r²SCAN+rVV10": {"outcomes": {"50 °C": "self-limited growth, off the film's composition", "75 to 225 °C": "self-limited growth, off the film's composition; a dose converts or removes nearly all of the main solid within reach, so the amounts may depend on that assumed depth", "250 °C": "unlimited growth, off the film's composition; a dose converts or removes nearly all of the main solid within reach, so the amounts may depend on that assumed depth", "275 to 650 °C": "unlimited growth, off the film's composition, with solid C favoured; a dose converts or removes nearly all of the main solid within reach, so the amounts may depend on that assumed depth"}, "°C": [100, 150, 200, 250, 300, 350, 400], "Ni in a cycle": [19, 25, 27, 34, 34, 36, 56], "Si in a cycle": [38, 51, 54, 68, 69, 73, 110], "Ni from the precursor alone, with no sink for its carbon": [0, 0, 0, 0.021, 0, 0.011, 0.044], "Ni from the precursor alone, if its residues can form solids, and its carbon graphite, with no barrier": [0, 0, 0, 0.019, 0, 0.011, 0.045], "C left in broken ligands by its first dose": [0, 0.012, 0.01, 0.22, 0.99, 2.2]}, "optB88-vdW": {"outcomes": {"50 to 225 °C": "self-limited growth, off the film's composition; a dose converts or removes nearly all of the main solid within reach, so the amounts may depend on that assumed depth", "250 to 325 °C": "unlimited growth, off the film's composition; a dose converts or removes nearly all of the main solid within reach, so the amounts may depend on that assumed depth", "350 to 650 °C": "unlimited growth, off the film's composition, with solid C favoured; a dose converts or removes nearly all of the main solid within reach, so the amounts may depend on that assumed depth"}, "°C": [100, 150, 200, 250, 300, 350, 400], "Ni in a cycle": [24, 27, 29, 31, 47, 49, 48], "Si in a cycle": [48, 54, 58, 62, 94, 98, 97], "Ni from the precursor alone, with no sink for its carbon": [0, 0, 0, 0, 0.022, 0.075, 0.26], "Ni from the precursor alone, if its residues can form solids, and its carbon graphite, with no barrier": [0, 0, 0, 0, 0.022, 0.076, 0.27], "C left in broken ligands by its first dose": [0, 0, 0, 0.01, 0.15, 0.65, 1.5]}, "RPBE": {"outcomes": {"50 to 650 °C": "self-limited growth, off the film's composition; a dose converts or removes nearly all of the main solid within reach, so the amounts may depend on that assumed depth"}, "°C": [100, 150, 200, 250, 300, 350, 400], "Ni in a cycle": [17, 20, 20, 20, 20, 21, 21], "Si in a cycle": [35, 39, 40, 40, 40, 42, 42], "Ni from the precursor alone, with no sink for its carbon": [0, 0, 0, 0, 0, 0, 0], "Ni from the precursor alone, if its residues can form solids, and its carbon graphite, with no barrier": [0, 0, 0, 0, 0, 0, 0], "C left in broken ligands by its first dose": [0, 0, 0, 0, 0, 0, 0]}, "rev-vdW-DF2, if every adsorbate crowds every other": {"50 °C": "self-limited growth, off the film's composition", "75 °C": "self-limited growth", "100 °C": "self-limited growth, off the film's composition", "125 °C": "self-limited growth; a dose converts or removes nearly all of the main solid within reach, so the amounts may depend on that assumed depth", "200 °C": "self-limited growth, off the film's composition; a dose converts or removes nearly all of the main solid within reach, so the amounts may depend on that assumed depth", "225 °C": "self-limited growth, off the film's composition", "250 to 650 °C": "no growth of Ni2Si"}, "rev-vdW-DF2, if a metal atom can join or leave the film with one halogen, as at a kink": {"50 to 175 °C": "self-limited growth, off the film's composition; a dose converts or removes nearly all of the main solid within reach, so the amounts may depend on that assumed depth", "200 to 275 °C": "unlimited growth, off the film's composition; a dose converts or removes nearly all of the main solid within reach, so the amounts may depend on that assumed depth", "300 to 625 °C": "unlimited growth, off the film's composition, with solid C favoured; a dose converts or removes nearly all of the main solid within reach, so the amounts may depend on that assumed depth", "650 °C": "unlimited growth, off the film's composition, with solid C favoured"}}, "one_simulated_cycle": {"about": "Cycle 21 of rev-vdW-DF2's simulation at 125 °C, on each nm². Only the largest amounts are given.", "doses": [{"dose": "Ni(tmeda)Cl2", "gases_given_off_less_taken_up": {"Ni(tmeda)Cl2(g)": -25, "tmeda(g)": 25, "SiCl4(g)": 6.4, "SiCl2(g)": 4.8, "SiHCl3(g)": 0.16, "CH3N(CH3)CHCHN(CH3)CH3(g)": 0.079}, "left_after_its_purge": {"SiCl3*": 3.3, "Cl*": 3.0, "NiCl2*": 2.3}, "change_in_solids": {"Ni2Si(s)": 13, "NiSi2(s)": -5.0, "Ni31Si12(s)": 0.077, "Ni3Si(s)": 0.02}}, {"dose": "SiH3Cl", "gases_given_off_less_taken_up": {"H2(g)": 200, "SiH3Cl(g)": -130, "SiCl2(g)": 68, "SiHCl3(g)": 3.7, "SiH2Cl2(g)": 1.0}, "left_after_its_purge": {"Si*": 18, "Cl*": 2.7}, "change_in_solids": {"NiSi2(s)": 30, "Ni2Si(s)": -13, "Ni31Si12(s)": -0.077, "Ni3Si(s)": -0.02}}]}, "simulated_window_up_to_400_°C": {"rev-vdW-DF2": "none", "r²SCAN+rVV10": "none", "optB88-vdW": "none", "RPBE": "none", "agreement": "No functional has one.", "rev-vdW-DF2, if every adsorbate crowds every other": "75 and 125 to 175 °C", "rev-vdW-DF2, if a metal atom can join or leave the film with one halogen, as at a kink": "none", "self-limited growth, without the window's other conditions": {"rev-vdW-DF2": "50 to 175 °C", "r²SCAN+rVV10": "50 to 225 °C", "optB88-vdW": "50 to 225 °C", "RPBE": "50 to 400 °C"}}}